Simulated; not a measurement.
{"step": "O3* → O2* + O*", "covered_by": "O*, 10 in the cell, or 9.7 a nm²", "face": "Ir(111)", "about": "Part of a network of reactions for the thermal atomic layer deposition of Ir on itself. The slab was cut from the crystal at rev-vdW-DF2's lattice (a = 3.859 Å), and is 11.1 Å thick, with its lowest 67% of atoms held. In rev-vdW-DF2's tests of this slab with Cl, CO and an adatom, a finer k-mesh than the energies' moved an energy of adsorption by up to 0.02 eV (1.0%), a wider cell (where the site was the same) by 0.05 eV (2.3%), and more held layers by 0.06 eV (2.9%), where the percentages are of those energies' mean size.", "method": "Plane-wave PAW DFT in our DFT code. rev-vdW-DF2 made the structures and vibrations, from starts that learned potentials proposed, and r²SCAN+rVV10, optB88-vdW and RPBE are single points on those structures. optB88-vdW is close kin to rev-vdW-DF2, so their agreement shows little. RPBE has no dispersion, so it binds large fragments too weakly, to the slab and to each other. A star marks what is adsorbed. Energies are electronic, with no zero-point energy unless they say so. PET-MAD ran with D3 dispersion. The slab is Ir96, with its lowest 64 atoms held, in a cell of 1.03 nm² by 27.5 Å, with a dipole correction. Its k-mesh is 2×2 shifted for structures and 3×3 shifted for energies, which are extrapolated from a Gaussian smearing of 0.2 eV. Each energy had a search for lower electronic states. rev-vdW-DF2's also tested for a magnet, and the other methods have spin only where it found one. In a bond or a structure the slab's atoms are marked (s) and the layer's (l), and z is from the slab's highest atom under the layer alone. Atoms count as bonded within 1.22 times the sum of their covalent radii plus 0.1 Å, and hollows of different stacking aren't told apart. Wavenumbers are with the slab held still, so by the reduced mass the stretch of a bond to one of its atoms is too low, by up to about half where that atom is much the lighter. The layer is held still too, so the stretch of a heavy atom's bond to one of its light atoms can be several times too low. The layer's copies are spectators, and whatever the equation names is added to them. Every structure has that same count, which stay whole on the slab but are arranged anew, and its energy is taken against the layer alone, as its own search arranged it, which needn't be the lowest way. What is added can squeeze the spectators into the rest of a small cell, which can cost more than on a wide face at this coverage. Only a metal atom that is added, bare or in a complex, may bond to spectators, and not if one of its ligands is their like. Any other bond to one counts as another species, and so as another step. Whether such a layer would form, or last at a process's temperature, isn't tested here. Each reactant and product is at its lowest found, in a cell of its own with the whole layer. But O3* was sought by landing the free molecule, so a lower form may lie behind a barrier. A path may pass through such a form, and the values still count from the given one.", "the_layer_alone_in_rev-vdW-DF2": {"copies_by_their_bonds": {"O to 3 Ir": 10}}, "search": "The learned potential PET-MAD began 18 scans and 40 guesses with the bonds half made, tried tops in 32 further arrangements of the spectators, and refined the lowest. DFT tried 3 of its lowest paths, and a lower one may exist. Moves between sites, of the spectators too, are taken to be faster than the step.", "known_errors": ["Against 15 barriers of small molecules on Ru, Rh, Ir and NiAl, derived from measurements (three are those of functionals that match molecular beams, one of them RPBE), the mean absolute error was 0.41 eV (46% of the mean size) in rev-vdW-DF2, 0.50 (55%) in r²SCAN+rVV10, 0.35 (39%) in optB88-vdW and 0.16 (18%) in RPBE. On average rev-vdW-DF2 put the 7 from the gas 0.56 eV (77%) too low, the 5 splittings on the surface 0.29 eV (31%) too low and the 3 recombinations 0.28 eV (22%) too high. In rev-vdW-DF2, 29 differences between them of over 0.2 eV (0.87 on average) were 58% off, and 86% had the right sign. So rev-vdW-DF2 missed our pass mark (0.2 eV and 25%, with differences under 50% off and 85% right in sign). RPBE met it. Trends between faces are barely tested. No measured case had a halogen, a precursor or a large ligand, or was on Mo or a silicide.", "That check is of clean faces. Among spectators only two values were checked, water's binding among O on Ru and CO's barrier to burning among O on Rh (with 0.44 of a layer, against the measured 0.5), and the mean absolute error was 0.18 eV (20% of the mean size) in rev-vdW-DF2, 0.33 (37%) in r²SCAN+rVV10, 0.18 (21%) in optB88-vdW and 0.27 (30%) in RPBE. These are too few for a pass.", "A lower arrangement may exist. A fragment that is no step's reactant has seldom had such a start.", "Of 161 random states and tops on covered faces, a search twice as long from another seed found one lower by over 0.1 eV for 29 (18%), by 1.12 eV at most, and only a higher one for 25. It found one for 1 of the 2 that had none.", "In 14 random cases with no spin in the narrower cells, VASP's r²SCAN+rVV10 gave the saddles' heights over their two ends within 0.008 eV of this program's on average (1.0% of their mean size), and 0.04 eV at worst."], "outcome": "The top is a saddle that was converged on DFT's forces, with a negative curvature along its mode. DFT relaxations from its two sides gave the structures before and after it. Those could stop at 0.05 eV/Å, so either may be a shelf and no true minimum.", "top_above_the_reactants_eV": {"covered": {"rev-vdW-DF2": 0.02, "r²SCAN+rVV10": 0.08, "optB88-vdW": 0.01, "RPBE": 0.01, "range": "0.07 eV, of values near zero (0.07 eV without RPBE)"}}, "top_above_the_free_molecule_eV": {"covered": {"rev-vdW-DF2": -1.57, "r²SCAN+rVV10": -1.91, "optB88-vdW": -1.61, "RPBE": -0.57, "range": "1.34 eV, 95% of their mean size (0.34 eV without RPBE)", "signs": "agree"}}, "top_above_the_products_eV": {"covered": {"rev-vdW-DF2": 1.08, "r²SCAN+rVV10": 1.34, "optB88-vdW": 1.02, "RPBE": 0.83, "range": "0.51 eV, 48% of their mean size (0.32 eV without RPBE)"}}, "reaction_energy_eV": {"covered": {"rev-vdW-DF2": -1.06, "r²SCAN+rVV10": -1.26, "optB88-vdW": -1.01, "RPBE": -0.82, "range": "0.44 eV, 42% of their mean size (0.25 eV without RPBE)", "signs": "agree"}, "clean": {"rev-vdW-DF2": -2.21, "r²SCAN+rVV10": -2.34, "optB88-vdW": -2.23, "RPBE": -2.12}}, "rates": {"about": "By transition-state theory, at kT/h over the highest in free energy of the top and the two sides, with no tunnelling, diffusion or count of equivalent paths. Where two fragments meet, a constant is per site, and is to be multiplied by both coverages. The adsorbate's atoms vibrate harmonically on a rigid slab, with imaginary modes and those under 50 cm⁻¹ raised to that, which understates the entropy of what is loosely bound. They leave out the layer's own vibrations and the entropy of its arrangements.", "°C": [200, 300, 400], "forward": {"rev-vdW-DF2_zero_point_change_to_the_top_eV": -0.01, "rev-vdW-DF2_prefactor_over_the_top_at_300_°C_per_s": "6.2e+12", "log10_rate_constant_per_s": {"rev-vdW-DF2": [12.7, 12.7, 12.7], "r²SCAN+rVV10": [12.0, 12.1, 12.3], "optB88-vdW": [12.7, 12.7, 12.8], "RPBE": [12.8, 12.8, 12.8], "range": [0.8, 0.7, 0.5], "range_without_RPBE": [0.7, 0.6, 0.5]}}, "backward": {"rev-vdW-DF2_zero_point_change_to_the_top_eV": -0.04, "rev-vdW-DF2_prefactor_over_the_top_at_300_°C_per_s": "2.9e+13", "log10_rate_constant_per_s": {"rev-vdW-DF2": [2.4, 4.4, 5.8], "r²SCAN+rVV10": [-0.5, 2.0, 3.8], "optB88-vdW": [3.0, 4.9, 6.2], "RPBE": [5.0, 6.5, 7.6], "range": [5.5, 4.5, 3.8], "range_without_RPBE": [3.5, 2.9, 2.4]}}, "from_the_gas": {"about": "Of an ideal gas that is trapped at every collision, and then either leaves or takes this step, on 15 sites a nm². It assumes a free way to where the path begins, which may be a ready hole in the layer, so the real chance may be orders of magnitude lower.", "collisions_per_site_and_s_at_10_Pa": [12000.0, 11000.0, 9800.0], "log10_chance_per_collision_if_the_way_in_is_free": {"rev-vdW-DF2": [0.0, 0.0, 0.0], "r²SCAN+rVV10": [0.0, 0.0, 0.0], "optB88-vdW": [0.0, 0.0, 0.0], "RPBE": [0.0, -0.1, -0.4], "range": [0.0, 0.1, 0.4], "range_without_RPBE": [0.0, 0.0, 0.0]}}}, "in_rev-vdW-DF2": {"apart": {"O3*": "O to 1 Ir (×2)", "O*": "O to 3 Ir", "O2*": "O to 1 Ir (×2)"}, "along_the_path": {"before": {"eV_against_the_top_on_the_structures_mesh": -0.02, "parting_O2–O3_Å": 1.44, "bonded": "O to 1 Ir (×2)"}, "top": {"eV_against_the_top_on_the_structures_mesh": 0.0, "parting_O2–O3_Å": 1.62, "bonded": "O to 1 Ir (×2)"}, "after": {"eV_against_the_top_on_the_structures_mesh": -0.02, "parting_O2–O3_Å": 1.95, "bonded": "O to 1 Ir (×2)"}}, "at_the_top": {"bonds_to_the_slab_Å": {"O1–Ir(s)": [2.04], "O3–Ir(s)": [1.92]}, "own_bonds_Å": {"O1–O2": 1.32, "O2–O3": 1.62}, "bader_charge_e": -0.72, "bader_charges_e": {"O1": -0.29, "O2": -0.0, "O3": -0.43}, "work_function_eV": {"the_layer_alone": 6.36, "with_it": 6.65}, "wavenumbers_cm-1": "164i 96 155 183 275 398 528 556 928", "to_the_nearest_spectators_Å": ["O1–O(l) 3.17", "O3–O(l) 3.20", "O3–O(l) 3.21"], "structure_Å": "O1 0.00 0.00 1.95; O2 -0.09 -1.25 2.39; O3 1.17 -2.12 1.87; Ir(s) -0.12 0.17 -0.08; Ir(s) 1.24 -2.16 -0.05; O(l) 2.58 1.70 1.24; O(l) 3.92 -0.61 1.23; O(l) 1.25 -5.27 1.25"}}, "notes": ["On the clean face's lowest proposed path DFT found no saddle, as it only falls towards the products, so there is no top to compare."], "doubts": ["The barrier to getting through the layer from the gas has no estimate here, and may be what limits this step.", "Some of these results are doubtful; see the notes after them."], "notes_on_the_results": {"doubts": ["In rev-vdW-DF2 1 of 7 starts of O3* didn't stay as they were. The lowest of those became O2* + O*, 0.15 eV above the given state, which may be short-lived.", "On PET-MAD 11 of 56 starts of O3* broke up, so it may split where it reaches the slab, as most of those starts put it in a ready hole in the layer. Its state is only the lowest that stayed whole.", "In rev-vdW-DF2 1 of 2 starts of O3* on the clean face didn't stay as they were. The lowest of those became O2* + O*, 2.06 eV below the given state, which may be short-lived.", "On PET-MAD 43 of 48 starts of O3* on the clean face broke up, so it may split as it lands. Its state is only the lowest that stayed whole.", "In rev-vdW-DF2 the minimum just after the top is shallow, and lies about 1.06 eV above the products' own states. The way on from there wasn't followed, so the barrier may be too low."]}, "run_times": ["a search for a fragment's layers with the learned potential PET-MAD (114 atoms): 1,346 s on 16 vCPUs (AMD EPYC).", "anneals by molecular dynamics, and relaxations with a learned potential, and not DFT (106 atoms): 139 s on one shared H100.", "relaxations with a learned potential, and not DFT (106 atoms): 1 s on one shared H100.", "rev-vdW-DF2 relaxation of a slab in our DFT code, 5 runs (106 atoms): 68 to 130 s each on 16 vCPUs (AMD EPYC, Intel Xeon).", "rev-vdW-DF2 single point on a slab in our DFT code, with a search for lower electronic states, 3 runs (106 to 109 atoms): 48 to 1,167 s each on 16 vCPUs (AMD EPYC).", "a search for a fragment's poses with the learned potential PET-MAD (99 atoms): 410 s on 16 vCPUs (AMD EPYC).", "a search for a step's saddles with the learned potential PET-MAD, 2 runs (99 to 109 atoms): 883 to 1,537 s each on 16 vCPUs (AMD EPYC).", "a search for a fragment's poses among spectators with the learned potential PET-MAD (109 atoms): 861 s on 16 vCPUs (AMD EPYC).", "rev-vdW-DF2 search for a saddle and its ends in our DFT code, with the learned potential PET-MAD choosing the steps (109 atoms): 1,593 s on 16 vCPUs (AMD EPYC).", "r²SCAN+rVV10 single point on a slab in our DFT code, with a search for lower electronic states, 2 runs (106 to 109 atoms): 225 to 508 s each on 16 vCPUs (AMD EPYC, Intel Xeon).", "optB88-vdW single point on a slab in our DFT code, with a search for lower electronic states, 2 runs (106 to 109 atoms): 71 to 123 s each on 16 vCPUs (AMD EPYC).", "RPBE single point on a slab in our DFT code, with a search for lower electronic states, 2 runs (106 to 109 atoms): 48 to 125 s each on 16 vCPUs (AMD EPYC, Intel Xeon).", "rev-vdW-DF2 force constants of an adsorbate by finite differences in our DFT code (109 atoms): 629 s on 16 vCPUs (Intel Xeon)."]}